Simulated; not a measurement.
{"formula": "CdV2O6", "space_group": "C2/m", "property": "orbital make-up of the electronic states", "method": {"name": "r²SCAN, with Löwdin's projections of the states", "program": "our DFT code", "known_error": "In our tests on 61 crystals, our DFT code and VASP agreed within 0.05 eV on a centre and 1 point on a share nine times in ten, but another choice of orbitals often changes a share by 10 to 60% of itself, and typically moves a centre by 0.1 eV, or by 0.3 for an early metal's d and 0.7 for a metal's p."}, "notes": ["Our DFT code projects the states on free atoms' orbitals, made orthogonal by Löwdin's method, and our own script averages over energy, so counts and shares are approximate.", "A shell's centre is the mean energy of the middle 80% of its filled states, over all its element's atoms, and its marks are the means around their 10% and 90% points. Its count includes its share of the bonds, so a formally empty shell has one too.", "What a shell has below the lowest energy that is counted, as in the 2s bands of N, O and F, is left out, so its count can be short.", "In our tests against measurement (in arXiv:1505.05245 and arXiv:2007.11150), r²SCAN put the d states of Zn and Cd 1.6 to 3.2 eV too high.", "Energies are from the valence-band top, and states are counted down to −12 eV, or −17 for Cd 4d. A shell may have gaps between its marks, so its centre is a mean and needn't be a level. Weight in a distant band can pull a mark far out, and the centre too.", "The shares of the highest filled and the lowest empty state are means over any states that are degenerate with them. Those within 0.3 eV can differ, since a flatter band nearby can outweigh that state.", "The rest of the states lies in shells that aren't named, such as most elements' outer s, or in no orbital, as between the atoms. Most metals' empty p shells aren't projected on, so their neighbours' counts and shares take in part of that weight.", "The remaining notes are on the crystal's structure and ground state.", "In our tests on thirteen oxides of pentavalent V, the gap in r²SCAN was from 13% narrower than the measured one to 30% wider, and more often wider."], "values": {"filled_shells": {"Cd 4d": {"electrons_per_atom": 9.9, "centre_eV": -5.85, "lower_mark_eV": -6.2, "upper_mark_eV": -4.0}, "V 3d": {"electrons_per_atom": 2.9, "centre_eV": -2.99, "lower_mark_eV": -4.8, "upper_mark_eV": -1.4}, "O 2p": {"electrons_per_atom": 4.8, "centre_eV": -2.09, "lower_mark_eV": -4.5, "upper_mark_eV": -0.4}}, "shares_within_0.3_eV_of_the_valence_band_top_percent": {"O 2p": 93, "Cd 4d": 4, "V 3d": 2, "the rest": 1}, "shares_within_0.3_eV_of_the_conduction_band_bottom_percent": {"V 3d": 78, "O 2p": 16, "the rest": 6}, "shares_of_the_highest_filled_state_percent": {"O 2p": 94, "Cd 4d": 5, "V 3d": 1, "the rest": 1}, "shares_of_the_lowest_empty_state_percent": {"V 3d": 78, "O 2p": 13, "the rest": 9}}, "structure": {"cell": {"a": 9.895, "b": 3.593, "c": 7.074, "beta": 102.87}, "sites": [["Cd", "2a", 0, 0, 0], ["V", "4i", 0.2346, 0, 0.674], ["O", "4i", 0.0844, 0, 0.7325], ["O", "4i", 0.2477, 0, 0.3963], ["O", "4i", 0.3605, 0, 0.8777]], "relaxed_in": "r²SCAN", "starting_structure": "a calculated one from the Materials Project"}, "ground_state": {"method": "r²SCAN", "program": "our DFT code", "energy_above_hull_meV_per_atom": 0, "magnetic_order": "none"}, "run_times": {"this_property": ["Our DFT code, r²SCAN single point with density of states (9 atoms, 256 k-points, 2,312-point k-mesh for the density of states): 23 s on 16 vCPUs (AMD EPYC)."]}}